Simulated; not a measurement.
{"formula": "C3H2F3N3S", "space_group": "P2_1/c", "property": "spin–orbit splittings at the band edges", "method": {"name": "r²SCAN with spin–orbit coupling", "program": "dft", "known_error": "In our tests on 11 semiconductors with no atom heavier than tellurium, r²SCAN's split-off energies were typically 5% under the measured ones (in Carrier and Wei, arXiv:cond-mat/0403409), while its gaps are usually too narrow, and its spin splittings have had only one test against measurement (Sakano et al., arXiv:1205.3005)."}, "notes": ["The bands, and so the gap, were made self-consistent with spin–orbit coupling, with no atom moved.", "The crystal has an inversion, which with time reversal keeps every level twofold, so no band's spins are split.", "Coordinates of k are in the reciprocal axes of the conventional cell.", "The remaining notes are on the crystal's structure and ground state.", "In a crystal of molecules, the gap in r²SCAN+rVV10 was typically 35 to 45% narrower than by G₀W₀ in our tests."], "values": {"r²SCAN_gap_without_the_coupling_eV": 3.39, "r²SCAN_gap_with_the_coupling_eV": 3.39, "valence_top_at": "near k = (0, 0.33, 0)", "conduction_bottom_at": "near k = (0.33, 0.17, −0.25)", "valence_spin_splitting_meV": 0, "valence_spin_splitting_coefficient_α_eV_Å": 0, "conduction_spin_splitting_meV": 0, "conduction_spin_splitting_coefficient_α_eV_Å": 0}, "structure": {"cell": {"a": 8.686, "b": 6.993, "c": 10.678, "beta": 117.59}, "sites": [["C", "4e", 0.1393, 0.2082, 0.4549], ["C", "4e", 0.2579, 0.007, 0.087], ["C", "4e", 0.3536, 0.6704, 0.6585], ["H", "4e", 0.0175, 0.545, 0.8844], ["H", "4e", 0.117, 0.0549, 0.2854], ["N", "4e", 0.0859, 0.0621, 0.3665], ["N", "4e", 0.101, 0.2325, 0.5611], ["N", "4e", 0.1703, 0.1063, 0.1346], ["S", "4e", 0.2665, 0.1056, 0.9419], ["F", "4e", 0.2787, 0.7413, 0.2274], ["F", "4e", 0.362, 0.7069, 0.0653], ["F", "4e", 0.4809, 0.1312, 0.7454]], "relaxed_in": "r²SCAN+rVV10", "starting_structure": "a measured one from the Crystallography Open Database"}, "ground_state": {"method": "r²SCAN+rVV10", "program": "dft", "energy_above_hull_meV_per_atom": 232, "magnetic_order": "none"}, "notes_on_the_results": {"notes": ["Without the coupling, neither edge is a threefold level that lies clear of the other bands, so no split-off energy is given.", "The remaining notes are on the crystal's structure and ground state.", "Its volume ends 6% smaller than in the measured structure from which it began. The calculation leaves out thermal and zero-point expansion."]}, "run_times": {"this_property": ["r²SCAN single point, 2 runs (48 atoms): 10 s (24 k-points) and 50 s (72 k-points) on 16 vCPUs (Intel Xeon).", "r²SCAN single point with band energies, 3 runs (48 atoms, 24 k-points): from 13 s (bands at 61 k-points) to 64 s (bands at 68 k-points) on 16 vCPUs, summing to 1.9 min.", "r²SCAN+SOC single point with band energies (48 atoms, 24 k-points, with a search for the band edges over many further k-points): 45 s on 16 vCPUs (Intel Xeon).", "Together these used 58 vCPU-minutes."]}}